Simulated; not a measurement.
{"formula": "Ti2TeSe6", "space_group": "C2/m", "property": "one free layer's structure and bands, and the energy to peel it off the crystal", "method": {"name": "r²SCAN+rVV10, with HSE06 for the gap that is marked so", "program": "dft", "known_error": "In our tests its exfoliation energies lay within the wide scatter of measurements for three crystals and 35% under the one measurement for a fourth, the gaps of 11 monolayers were on average a fifth narrower than tunnelling spectra give on a substrate (which itself narrows them), and the ionisation energies of three dichalcogenides were within 0.15 eV of the usual values on a substrate, so that with the narrow gaps their affinities came out 0.4 to 0.6 eV too large, while wide-gap BN's ionisation energy was 1.5 eV too small. Those tests were all without HSE06."}, "notes": ["Here k is in the reciprocal vectors of the layer's cell.", "The layer's other figures leave out spin–orbit coupling.", "The shortest contact between the crystal's layers is Se–Se.", "The layer was relaxed with about 14 Å of vacuum between its images, keeping its symmetry, and wasn't tested for distortions or unstable vibrations. Its cell is converged to about 0.3% by its stress, with any steps made between relaxations in fixed cells.", "The space group and the ground state are the bulk crystal's, as are the sizes of the errors in the later notes, though their warnings about the method hold for the layer too."], "caution": "Some of these results are doubtful; see the notes after them.", "structure": {"free_layer": {"layer_group_in_its_standard_setting": "c2/m11", "cell": {"a": 3.671, "b": 9.899, "gamma": 100.69}, "columns": ["element", "x", "y", "height_Å"], "atoms": [["Ti", 0.3273, 0.6547, -0.013], ["Ti", 0.6727, 0.3453, 0.013], ["Te", 0.0, 0.0, 0.0], ["Se", 0.5672, 0.1343, -1.574], ["Se", 0.2231, 0.4462, -1.506], ["Se", 0.8817, 0.7633, -1.492], ["Se", 0.1183, 0.2367, 1.492], ["Se", 0.7769, 0.5538, 1.506], ["Se", 0.4329, 0.8657, 1.574]], "relaxed_in": "r²SCAN+rVV10"}, "bulk_crystal": {"cell": {"a": 16.491, "b": 3.671, "c": 7.564, "beta": 104.19}, "sites": [["Ti", "4i", 0.3268, 0, 0.6551], ["Te", "2a", 0, 0, 0], ["Se", "4i", 0.1716, 0, 0.1033], ["Se", "4i", 0.1694, 0, 0.5819], ["Se", "4i", 0.4891, 0, 0.7245]], "relaxed_in": "r²SCAN+rVV10", "starting_structure": "a calculated one from the Alexandria database"}}, "values": {"exfoliation_energy_meV_per_Å2": 18.0, "exfoliation_energy_meV_per_atom": 71, "exfoliation_energy_from_a_better_stacking_meV_per_Å2": 19.7, "layer_band_gap_eV": 0.34, "layer_gap_is_direct": null, "layer_least_direct_gap_eV": 0.39, "layer_least_direct_gap_at": "k = (0, 0.5)", "layer_band_gap_hse06_eV": 0.71, "layer_band_gap_with_spin_orbit_eV": 0.3, "layer_ionisation_energy_eV": 5.58, "layer_electron_affinity_eV": 5.23, "layer_magnetic_order": "none", "layer_thickness_between_outermost_nuclei_Å": 3.15, "layer_strain_when_freed_percent": 0.0, "layer_spacing_in_the_crystal_Å": 6.22, "shortest_contact_between_layers_Å": 3.5}, "ground_state": {"method": "r²SCAN+rVV10", "program": "dft", "energy_above_hull_meV_per_atom": 30, "magnetic_order": "none"}, "notes_on_the_results": {"notes": ["By an estimate from runs of rigid layers, the crystal would gain 1.7 meV/Å² by sliding its layers to another stacking.", "The layer's gap comes out indirect, with its valence top at k = (0, 0.5) and its conduction bottom at Γ, but by under 0.1 eV, too little for the method to settle.", "In HSE06, by the DFT code, at the same positions and without spin–orbit coupling, the layer's gap is 0.71 eV, direct or nearly so. The crystal's gap in HSE06 is 0.41 eV.", "In the DFT code's r²SCAN+rVV10, the layer's gap is 0.30 eV with spin–orbit coupling and 0.34 eV without. The gaps alone don't show whether it has inverted the bands.", "The remaining notes are on the crystal's structure and ground state.", "In r²SCAN+rVV10, a gap as narrow as this crystal's is often half the real one, or less."]}, "run_times": {"this_property": ["r²SCAN+rVV10 single point, 10 runs (9 atoms): from 14 s (90 k-points, cell with vacuum) to 52 s (990 k-points) on 16 vCPUs (AMD EPYC), summing to 6.0 min.", "r²SCAN+rVV10 single point, 2 runs (9 atoms): 14 s (20 k-points) and 21 s (36 k-points, cell with vacuum) on 4 vCPUs (AMD EPYC).", "r²SCAN+rVV10 relaxation in a fixed cell, 3 runs (9 atoms, 90 k-points, cell with vacuum): from 14 s (5 steps) to 33 s (4 steps) on 16 vCPUs (AMD EPYC), summing to 65 s.", "r²SCAN+rVV10 single point with band energies, 4 runs (9 atoms, 36 k-points, cell with vacuum): from 15 s to 18 s (both of those: bands at 73 k-points) on 16 vCPUs (AMD EPYC), summing to 65 s.", "HSE06 single point with band energies (9 atoms, 20 k-points, bands at 5 k-points): 39 s on 32 vCPUs (AMD EPYC).", "HSE06 single point with band energies, 2 runs (9 atoms, 80 k-points): 46 s (bands at 5 k-points) and 49 s (bands at 4 k-points) on 16 vCPUs (AMD EPYC).", "HSE06 single point (9 atoms, 20 k-points): 2.3 min on 32 vCPUs (AMD EPYC).", "HSE06 single point (9 atoms, 80 k-points): 2.1 min on 16 vCPUs (AMD EPYC).", "r²SCAN+rVV10+SOC single point with band energies, 2 runs (9 atoms, 20 k-points): 25 s (bands at 11 k-points) and 27 s (with a search for the band edges over many further k-points) on 16 vCPUs (AMD EPYC).", "Together these used 5.0 vCPU-hours."]}}